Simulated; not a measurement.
{"material": "amorphous Ge₁₆Se₈₄", "family": "selector and phase-change alloys", "design": {"base": "Se", "second": "Ge", "second_percent": 16, "third": null, "third_percent": 0, "fourth": null, "fourth_percent": 0}, "nominal_atomic_percent": {"Ge": 16.0, "Se": 84.0}, "method": "One cell of this glass, which learned potentials quenched from the melt and DFT then relaxed. One cell's values scatter about the glass's. The melts were cooled under a load, which was chosen to bring six trial glasses near their measured densities. So fast a quench leaves more disorder than a real glass has, and the composition may really crystallise or unmix. VASP then calculated the cells in r²SCAN+rVV10 at one k-point, without spin. A cell counts as relaxed if no force is over 0.15 eV/Å. A learned potential proposes how the ions follow a strain or a field, and directions in which it slides are pinned. That can leave one cell's modulus a fifth too high. The moduli are Voigt's averages, an upper bound. Neighbours are counted within 0.4 Å of the sum of their covalent radii but not across four-membered rings, and their means are over the atoms. The mean bond length averages each kind of bond's median. The formation energy is from the elements' crystals and molecules, whose runs had their own cutoff and k-meshes, with no correction. The electrons' responses are plain r²SCAN's. The spectrum is of independent electrons on a finer mesh, with the empty bands raised by HSE06's shift. Tauc's line is fitted where α is 100,000 to 400,000 per cm. The index is at 1550 nm, from that spectrum alone. The index leaves out the defects' absorption, below the Tauc gap or under 0.25 eV in r²SCAN. A nearly gapless cell's index can be a fifth from the others'.", "check_against_measurements": {"summary": "Against measurements on chalcogenide films and glasses, this method's mean error, and its root-mean-square error in a change, were: density 3% low and 4% (32 cases, and 1 with no value); Young's modulus 14% low and 20% (32 cases); index 7% high and 11% (18 cases); dielectric constant κ 4% high and 24% (8 cases, and 2 with no value); Tauc gap 22% low and 29% (27 cases). Over amorphous materials of all sorts, they were 1% high and 2% for 50 bond lengths, and 1% high and 13% for 53 coordination numbers. Between like materials the Tauc gap did no better than predicting no change. There were too few cases to judge dielectric constant κ. No formation energy or thermal conductivity was compared.", "properties": {"density": {"bar": "met", "least_change_taken_as_resolved": "10%"}, "Young's modulus": {"bar": "missed, with an error in a change of 20%, against a bar of 13% and 44% for predicting no change", "least_change_taken_as_resolved": "22%"}, "refractive index": {"bar": "missed, with an error in a change of 11%, against a bar of 3.5% and 22% for predicting no change", "least_change_taken_as_resolved": "13%"}, "mean bond length": {"bar": "missed, with an error in a change of 2.7% among films, against a bar of 2% and 22% for predicting no change", "least_change_taken_as_resolved": "4%"}, "mean coordination number": {"bar": "missed, with an error in a change of 13% (15% among films), against a bar of 10% and 69% for predicting no change", "least_change_taken_as_resolved": "17%"}}, "failed": {"Tauc gap, between like materials": "an error in a change of 29%, against a bar of 9% and 24% for predicting no change"}}, "atoms_in_the_cell": {"Ge": 16, "Se": 84}, "density_g_per_cm3": 4.182, "youngs_modulus_gpa": 10.962, "mean_coordination": 2.32, "mean_bond_length_angstrom": 2.372, "formation_energy_ev_per_atom": -0.059, "bulk_modulus_gpa": 9.669, "shear_modulus_gpa": 4.18, "failures": [], "structure_from_the_learned_potential": {"cubic_cell_side_angstrom": 14.556, "positions_angstrom": {"Ge": [[2.726, 2.571, 1.426], [5.05, 2.493, 13.298], [3.446, 12.053, 6.766], [0.189, 5.86, 5.122], [11.775, 1.482, 13.6], [0.882, 10.674, 13.128], [13.819, 7.954, 11.061], [10.667, 3.87, 0.546], [8.675, 11.637, 12.882], [4.96, 0.022, 1.351], [5.53, 10.694, 11.487], [10.808, 6.765, 9.417], [10.046, 5.962, 2.607], [8.755, 8.945, 11.704], [4.899, 5.094, 10.762], [0.36, 9.28, 5.215]], "Se": [[8.585, 1.062, 3.717], [2.868, 11.988, 13.136], [4.828, 10.541, 7.943], [3.342, 11.211, 4.507], [4.243, 1.72, 9.913], [0.929, 2.655, 5.112], [8.622, 3.238, 8.763], [10.307, 10.319, 5.505], [1.251, 11.953, 7.667], [13.459, 3.875, 5.319], [4.265, 10.054, 13.417], [6.591, 3.913, 7.802], [13.219, 7.64, 5.497], [14.09, 11.203, 4.092], [7.262, 12.934, 8.597], [0.885, 9.273, 0.513], [2.736, 0.334, 0.602], [8.277, 9.548, 13.963], [9.473, 6.924, 7.45], [10.923, 14.183, 12.411], [14.435, 3.561, 14.221], [0.544, 1.156, 10.531], [13.894, 0.355, 7.011], [5.158, 6.204, 4.385], [3.86, 6.853, 11.96], [10.968, 3.564, 12.782], [10.118, 10.805, 11.167], [6.741, 8.95, 10.438], [12.125, 5.391, 1.63], [12.797, 1.206, 10.056], [8.561, 13.382, 3.11], [4.274, 14.278, 6.998], [6.804, 9.466, 4.471], [13.079, 12.327, 0.82], [7.279, 7.119, 4.635], [8.006, 10.244, 6.274], [2.157, 8.271, 3.976], [4.037, 2.718, 3.403], [14.166, 1.36, 13.48], [6.543, 13.876, 6.548], [4.847, 0.49, 3.677], [6.533, 1.429, 0.252], [3.051, 3.739, 10.09], [4.463, 7.497, 1.066], [8.58, 4.874, 1.064], [12.756, 13.805, 8.755], [11.839, 4.601, 9.511], [6.714, 12.661, 12.075], [1.043, 9.635, 7.484], [12.103, 9.013, 2.356], [3.825, 11.326, 9.977], [11.078, 12.165, 6.649], [13.972, 5.141, 8.726], [9.612, 6.758, 11.501], [6.396, 12.497, 3.516], [1.125, 6.378, 2.991], [0.52, 5.93, 10.634], [11.038, 1.629, 1.285], [0.359, 7.242, 14.029], [9.355, 4.585, 4.481], [5.555, 12.297, 1.293], [3.517, 4.016, 14.277], [6.098, 5.935, 8.881], [0.509, 3.255, 1.909], [4.98, 5.429, 2.185], [6.504, 3.873, 12.046], [13.619, 12.205, 13.095], [3.846, 0.832, 12.037], [2.011, 3.368, 7.07], [10.59, 5.047, 6.373], [9.076, 14.233, 9.221], [1.357, 0.633, 8.249], [12.355, 8.535, 9.281], [11.449, 14.028, 5.2], [5.566, 7.356, 13.577], [9.658, 13.275, 14.26], [2.097, 5.747, 6.59], [1.564, 12.464, 3.712], [0.95, 9.617, 11.016], [9.791, 0.986, 5.769], [9.923, 8.323, 2.967], [8.224, 1.552, 10.348], [12.766, 7.586, 13.16], [11.244, 10.927, 1.075]]}}, "structure_relaxed_by_dft": {"cubic_cell_side_angstrom": 14.573, "positions_angstrom": {"Ge": [[2.77, 2.602, 1.544], [4.984, 2.517, 13.399], [3.409, 12.11, 6.782], [0.284, 5.739, 4.949], [11.816, 1.439, 13.599], [0.864, 10.693, 13.074], [13.778, 7.975, 11.063], [10.76, 3.898, 0.514], [8.695, 11.673, 12.921], [5.002, 0.026, 1.392], [5.517, 10.749, 11.488], [10.784, 6.744, 9.398], [10.131, 6.011, 2.574], [8.753, 8.97, 11.714], [4.866, 5.083, 10.839], [0.485, 9.154, 5.127]], "Se": [[8.618, 0.904, 3.551], [2.832, 12.047, 13.118], [4.876, 10.684, 7.997], [3.445, 11.207, 4.544], [4.189, 1.676, 10.039], [0.85, 2.386, 5.123], [8.718, 3.385, 8.545], [10.181, 10.441, 5.5], [1.176, 11.817, 7.591], [13.509, 3.796, 5.175], [4.26, 10.133, 13.429], [6.519, 3.935, 7.904], [13.336, 7.531, 5.407], [14.171, 11.096, 4.08], [7.09, 13.27, 8.628], [0.851, 9.294, 0.442], [2.763, 0.378, 0.666], [8.279, 9.569, 13.982], [9.445, 6.938, 7.429], [10.8, 14.229, 12.411], [14.514, 3.43, 14.299], [0.417, 1.227, 10.677], [13.783, 0.231, 7.235], [5.343, 6.202, 4.466], [3.831, 6.839, 12.078], [11.163, 3.579, 12.774], [10.134, 10.828, 11.192], [6.711, 8.958, 10.469], [12.216, 5.438, 1.61], [12.711, 1.278, 10.199], [8.645, 13.19, 3.059], [4.06, 14.397, 7.07], [6.863, 9.511, 4.269], [13.157, 12.409, 0.784], [7.449, 7.192, 4.599], [7.839, 10.474, 6.135], [2.296, 8.121, 3.92], [4.199, 2.741, 3.461], [14.215, 1.221, 13.596], [6.349, 14.23, 6.548], [4.784, 0.451, 3.723], [6.534, 1.466, 0.288], [3.058, 3.741, 10.037], [4.554, 7.515, 1.116], [8.664, 4.877, 1.035], [12.628, 13.793, 9.024], [11.825, 4.579, 9.47], [6.768, 12.701, 12.007], [1.243, 9.498, 7.367], [12.215, 9.152, 2.653], [3.802, 11.446, 10.006], [10.992, 12.184, 6.771], [13.968, 5.181, 8.765], [9.611, 6.778, 11.507], [6.445, 12.415, 3.432], [1.177, 6.348, 2.829], [0.433, 5.919, 10.724], [11.08, 1.643, 1.259], [0.3, 7.263, 13.99], [9.503, 4.607, 4.446], [5.563, 12.291, 1.246], [3.531, 4.089, 14.428], [6.102, 5.971, 9.0], [0.485, 3.147, 1.992], [5.076, 5.436, 2.271], [6.446, 3.821, 12.078], [13.574, 12.164, 13.042], [3.64, 0.92, 12.198], [1.939, 3.244, 7.008], [10.765, 5.24, 6.278], [9.125, 14.32, 9.013], [1.23, 0.556, 8.425], [12.345, 8.512, 9.239], [11.28, 14.132, 5.462], [5.588, 7.4, 13.605], [9.603, 13.366, 14.313], [2.297, 5.498, 6.245], [1.652, 12.368, 3.652], [0.919, 9.625, 10.974], [9.304, 0.794, 5.806], [9.998, 8.35, 3.016], [8.769, 1.736, 10.224], [12.697, 7.591, 13.15], [11.364, 11.03, 1.292]]}}, "run_times": ["melt and quench on a learned NEP in LAMMPS, and an anneal on PET-MAD-S 1.6, 6 runs (100 atoms): 1,034 to 1,225 s each on 4 vCPUs (AMD EPYC).", "r²SCAN+rVV10 relaxation in VASP, 6 runs (100 atoms): 461 to 2,660 s each on 16 vCPUs (AMD EPYC, Intel Xeon).", "r²SCAN response to a field in VASP, 4 runs (100 atoms): 1,039 to 2,802 s each on 16 vCPUs (AMD EPYC, Intel Xeon).", "r²SCAN+rVV10 force constants in VASP, 4 runs (100 atoms): 502 to 746 s each on 16 vCPUs (AMD EPYC, Intel Xeon).", "r²SCAN+rVV10 elastic constants in VASP, 6 runs (100 atoms): 768 to 1,265 s each on 16 vCPUs (AMD EPYC, Intel Xeon).", "HSE06 levels in VASP, 4 runs (100 atoms): 193 to 287 s each on 16 vCPUs (AMD EPYC, Intel Xeon).", "r²SCAN optical spectrum in VASP, 4 runs (100 atoms): 425 to 730 s each on 16 vCPUs (AMD EPYC, Intel Xeon)."]}